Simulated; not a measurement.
{"formula": "Rb2PuO3", "space_group": "C2/m", "property": "Bader charges", "method": {"name": "r²SCAN+U (U = 1 eV on Pu), with Bader's analysis of the density", "program": "our DFT code", "known_error": "In our tests on over 100 crystals, our DFT code's and VASP's mean charges of an element differed by 0.01 e in the median, and by about 0.3 e at most, in perchlorates, where our DFT code's match a calculation with all the electrons."}, "notes": ["A Bader charge is not an oxidation state: in a salt it's usually smaller, and in an alloy it also counts how the atoms share the space.", "Our own script averages the atoms' charges, and gives any maximum of the density on a bond between two like atoms of a non-metal or metalloid to those atoms.", "The values leave out spin–orbit coupling.", "The remaining notes are on the crystal's structure and ground state.", "r²SCAN+U can choose the wrong magnetic order, or give one to a crystal that really has none."], "caution": "The crystal's structure or ground state is in some doubt; see the notes after the results.", "structure": {"cell": {"a": 6.325, "b": 10.95, "c": 6.907, "beta": 108.25}, "sites": [["Rb", "2a", 0, 0, 0], ["Rb", "2d", 0, 0.5, 0.5], ["Rb", "4g", 0, 0.3451, 0], ["Pu", "4h", 0, 0.1672, 0.5], ["O", "4i", 0.1647, 0, 0.6826], ["O", "8j", 0.2366, 0.1999, 0.3137]], "relaxed_in": "r²SCAN+U (U = 1 eV on Pu)", "starting_structure": "a calculated one from the Open Quantum Materials Database"}, "values": {"mean_charges_e": {"Rb": 0.81, "Pu": 2.37, "O": -1.33}, "mean_basin_volumes_Å3": {"Rb": 24.3, "Pu": 17.1, "O": 16.0}}, "ground_state": {"method": "r²SCAN+U", "program": "our DFT code", "energy_above_hull_meV_per_atom": 0, "magnetic_order": "ferromagnetic", "kind_of_order_is_decided_in_this_method": false}, "notes_on_the_results": {"notes": ["The remaining notes are on the crystal's structure and ground state.", "The ground state's moments on plutonium are the spins alone, without the orbital moments that spin–orbit coupling brings. The real moments on plutonium, and their order, may be quite different, or they may vanish.", "The magnetic order is undecided, since the lowest states are too close to rank with confidence.", "An order of the f orbitals strains the crystal by up to 0.3% and shifts atoms by up to 0.02 Å, which is averaged out in the structure that is given."]}, "run_times": {"this_property": ["Our DFT code, r²SCAN+U single point with Bader charges (12 atoms, 216 k-points, spin-polarised): 31 s on 16 vCPUs (AMD EPYC)."]}}